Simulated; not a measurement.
{"molecule": "TaCl4(OEt)", "what": "How tetrachloro(ethoxo)tantalum ionises, takes up an electron and breaks into ions, in the gas", "formula": "C2H5Cl4OTa", "ligands": {"OEt": "ethoxo"}, "about": "Each species is calculated as one molecule in vacuum, in its lowest form found. Molecules are chosen to fill series, and some have never been made.", "series": ["The ions of TaCl4X, in the gas", "The ions of TaClₙ(OEt), in the gas", "The ions of TaCl₅₋ₙ(OEt)ₙ, in the gas", "Ions by the loss of Cl from TaCl4X, in the gas", "Ions by the loss of Cl from TaClₙ(OEt), in the gas", "Ions by the loss of X from TaCl4X, in the gas", "Ions by the loss of OEt from TaClₙ(OEt), in the gas"], "method": {"program": "PySCF 2.15.1, with density fitting. Our own code converges most of its orbitals, by direct minimisation, moves the atoms, and does some of its sums in a faster order.", "structures": "Relaxed in ωB97X-D3(BJ) and def2-TZVP (def2-SVP on C and H past 12 atoms), with core potentials beyond Kr, and with diffuse s and p functions for an anion. Differences of its forces gave the harmonic vibrations. Hirshfeld's charges and spins rest on spherical, spin-restricted Hartree–Fock atoms in their ground configurations, with fractional fillings.", "search": "A neutral's shapes, conformers and spins were searched with the learned potential OrbMol-v2, and then with DFT. Each ion was relaxed in its likely spins, first in def2-SVP, from the neutral's structure, from forms that the potential proposed and, with up to 8 atoms, from stretched and bent ones. It's the lowest form that any start reached, even if its bonds changed. Other isomers weren't searched for, and may lie lower.", "energies": "Differences of single points on those structures, with all electrons and scalar relativity (X2C), in x2c-TZVPPall with diffuse s, p and d functions (on H, x2c-TZVPall with a diffuse s). Each electronic state is the lowest found in ωB97X-D3(BJ), and the other methods start from it. Open shells are unrestricted, and so is a singlet where that was found to lower it. The main method is ωB97M-V, whose VV10 term is added after convergence, and B2GP-PLYP is a double hybrid. Each species has the spin that is lowest in ωB97M-V, unless all three other functionals put another lower. PBE0, and r²SCAN more so, tend to spread a hole or an extra electron too widely, which makes such ions too stable. An anion counts only if it holds its electron, in ωB97M-V and at its own structure, since the energy of one that doesn't depends on the basis.", "shared_terms": "Every method's value includes the same spin–orbit shift, from two-component X2C with Boettger's screening, in a split-valence basis, with 30% exact and 70% non-collinear Slater exchange, whose spin part is scaled where a transition metal's spin would otherwise change. In tests that scaling itself lowered a state by up to 0.14 eV (2% of an ionisation energy), and which states had it isn't recorded. The shift can also miss much of a degenerate level's lowering, which matters most in small radicals of heavy metals. Adiabatic values and thresholds are for 0 K, with the same unscaled zero-point energies. Vertical ones have none. An affinity is positive where the anion lies below the neutral.", "neutrals_whose_search_was_refined_in_PBE0-D3(BJ)_in_dft": ["TaCl4(OEt)", "TaCl3(OEt)", "TaCl4", "OEt"]}, "checks_against_measurements": ["On 24 measured vertical ionisation energies of transition metals' compounds (d⁰ and d¹⁰ halides and oxides, metallocenes and two carbonyls), ωB97M-V is off by a mean of 0.22 eV (2.3%), which passes the limit of 5% that was set beforehand, as do its trends. It had no case like this one, so this counts as unchecked.", "On 23 measured adiabatic ionisation energies of transition metals' compounds (small oxides, carbonyls, Cp compounds and three monofluorides), ωB97M-V is off by a mean of 0.22 eV (2.9%), which passes the limit of 5% that was set beforehand, as do its trends. It had no case like this one, so this counts as unchecked.", "On 36 measured adiabatic electron affinities of transition metals' compounds (mostly oxides and carbonyls, with only two halides), ωB97M-V is off by a mean of 0.20 eV (9.8%), which passes the limit of 12% that was set beforehand, as do its trends. It had no case like this one, so this counts as unchecked.", "On 14 measured vertical detachment energies (two thirds of them of metal halides' closed-shell anions), ωB97M-V is off by a mean of 0.13 eV (2.7%), but that is too few to judge. It gave no value for 1 more. Its mean signed error is -2.0%, and its largest is 0.22 eV. Its differences between related molecules are 17% off, and 5 of the 5 that are clearly not zero have the right sign. The other methods' mean errors are PBE0-D3(BJ) 11.1% on 14, r²SCAN-D4 15.0% on 14, B2GP-PLYP-D3(BJ) 5.4% on 14, CCSD(T) 1.2% on 14.", "On 16 measured thresholds of dissociative ionisation (of halomethanes, three hydrides and three carbonyls), ωB97M-V is off by a mean of 0.25 eV (2.1%), which passes the limit of 3% that was set beforehand, as do its trends. It had no case like this one, so this counts as unchecked.", "Vertical affinities and the other thresholds have no check of their own."], "check_of_the_search": "120 of these molecules, of up to 25 atoms, were drawn at random and calculated again from other starts, with twice the search. Of 63 main-group ones, 59 kept their ionisation energies and adiabatic affinity within 0.05 eV (about 0.5% of an ionisation energy), and in 1 a value changed by over 0.2 eV or only one search found the ion. Of 57 with a transition metal, 54 kept their ionisation energies and adiabatic affinity within 0.05 eV (about 0.5% of an ionisation energy), and in none a value changed by over 0.2 eV or only one search found the ion.", "check_in_a_second_code": "Psi4 1.11 repeated ωB97M-V's single points for 56 small molecules drawn at random, from its own first guess and with no search for the electronic state. Of 99 adiabatic ionisation energies and affinities, 88 agree within 0.02 eV (about 0.2% of an ionisation energy, or 1% of an affinity), and 9 differ by over 0.1 eV. In 8 of those Psi4's total energies are the higher, as they would be if it stopped in a higher state. The median difference is 0.3 meV. ", "doubts": ["Some of these results are doubtful; see the notes after them."], "ionisation": {"vertical_ionisation_energy": {"eV": {"ωB97M-V": 10.88, "PBE0-D3(BJ)": 10.37, "r²SCAN-D4": 10.05, "B2GP-PLYP-D3(BJ)": 10.79}, "agreement": "They agree on its sign, and span 0.83 eV (8% of ωB97M-V's).", "of_which_eV": {"spin–orbit": 0.0}}, "adiabatic_ionisation_energy": {"eV": {"ωB97M-V": 9.72, "PBE0-D3(BJ)": 9.54, "r²SCAN-D4": 9.5, "B2GP-PLYP-D3(BJ)": 9.65}, "agreement": "They agree on its sign, and span 0.22 eV (2% of ωB97M-V's).", "of_which_eV": {"zero-point": 0.0, "spin–orbit": -0.01}}, "the_ion's_relaxation_from_the_neutral's_structure_in_ωB97M-V_eV": -1.14, "the_orbital_that_is_emptied_in_ωB97M-V": {"percent_on": {"Cl 3p": 99}, "rms_radius_Å": 2.4, "without_that_electron_it_is_a": "doublet"}}, "attachment": {"vertical_electron_affinity": {"eV": {"ωB97M-V": 1.94, "PBE0-D3(BJ)": 1.76, "r²SCAN-D4": 1.59, "B2GP-PLYP-D3(BJ)": 1.68}, "agreement": "They agree on its sign, and span 0.35 eV (18% of ωB97M-V's).", "of_which_eV": {"spin–orbit": 0.04}}, "adiabatic_electron_affinity": {"eV": {"ωB97M-V": 2.25, "PBE0-D3(BJ)": 2.01, "r²SCAN-D4": 1.87, "B2GP-PLYP-D3(BJ)": 1.97}, "agreement": "They agree on its sign, and span 0.38 eV (17% of ωB97M-V's).", "of_which_eV": {"zero-point": 0.03, "spin–orbit": 0.04}}, "anion's_vertical_detachment_energy": {"eV": {"ωB97M-V": 2.57, "PBE0-D3(BJ)": 2.34, "r²SCAN-D4": 2.15, "B2GP-PLYP-D3(BJ)": 2.26}, "agreement": "They agree on its sign, and span 0.42 eV (16% of ωB97M-V's).", "of_which_eV": {"spin–orbit": 0.05}}, "the_ion's_relaxation_from_the_neutral's_structure_in_ωB97M-V_eV": -0.29, "the_extra_electron's_orbital_in_the_relaxed_anion_in_ωB97M-V": {"percent_on": {"Ta 5d": 69, "Cl 3p": 24, "beyond the free atoms' filled and partly filled shells": 7}, "rms_radius_Å": 1.7, "without_that_electron_it_is_a": "singlet"}}, "breaking": {"a_threshold_is": "The least energy that an electron has to bring, for two parts at rest in their lowest forms. An ion can appear later than that, since no barrier or rate of breaking is calculated, and attachment happens only at the molecule's resonances, which aren't calculated either. A negative threshold means that the step gives out energy. To break a bond into neutrals or an ion pair, an electron usually has to excite the molecule first, which can take several eV more than the energy given. Only the breaks that are listed were calculated, and another, such as one within a ligand or the loss of H2 or HX, may need less.", "breaks": [{"parts": [{"species": "TaCl3(OEt)", "name": "trichloro(ethoxo)tantalum", "spins": {"TaCl3(OEt)": "doublet", "TaCl3(OEt)⁺": "singlet", "TaCl3(OEt)⁻": "singlet"}, "in_ωB97M-V_eV": {"adiabatic ionisation energy": 6.42, "adiabatic electron affinity": 1.62}}, {"species": "Cl", "name": "chlorine atom", "spins": {"Cl": "doublet", "Cl⁺": "triplet", "Cl⁻": "singlet"}, "in_ωB97M-V_eV": {"adiabatic ionisation energy": 12.99, "adiabatic electron affinity": 3.59}}], "thresholds": [{"bond dissociation energy at 0 K": "TaCl4(OEt) → TaCl3(OEt) + Cl", "eV": {"ωB97M-V": 3.83, "PBE0-D3(BJ)": 3.9, "r²SCAN-D4": 4.02, "B2GP-PLYP-D3(BJ)": 4.01}, "agreement": "They agree on its sign, and span 0.19 eV (5% of ωB97M-V's).", "of_which_eV": {"zero-point": -0.05, "spin–orbit": -0.07}}, {"dissociative ionisation": "e⁻ + TaCl4(OEt) → TaCl3(OEt)⁺ + Cl + 2 e⁻", "eV": {"ωB97M-V": 10.25, "PBE0-D3(BJ)": 10.21, "r²SCAN-D4": 10.24, "B2GP-PLYP-D3(BJ)": 10.19}, "agreement": "They agree on its sign, and span 0.06 eV (1% of ωB97M-V's).", "of_which_eV": {"zero-point": -0.03, "spin–orbit": -0.07}, "dissociation_energy_of_TaCl4(OEt)⁺_into_these_in_ωB97M-V_eV": 0.52}, {"dissociative ionisation": "e⁻ + TaCl4(OEt) → TaCl3(OEt) + Cl⁺ + 2 e⁻", "eV": {"ωB97M-V": 16.81, "PBE0-D3(BJ)": 16.87, "r²SCAN-D4": 17.05, "B2GP-PLYP-D3(BJ)": 16.9}, "agreement": "They agree on its sign, and span 0.24 eV (1% of ωB97M-V's).", "of_which_eV": {"zero-point": -0.05, "spin–orbit": -0.05}, "dissociation_energy_of_TaCl4(OEt)⁺_into_these_in_ωB97M-V_eV": 7.09}, {"dissociative attachment": "e⁻ + TaCl4(OEt) → TaCl3(OEt)⁻ + Cl", "eV": {"ωB97M-V": 2.21, "PBE0-D3(BJ)": 2.52, "r²SCAN-D4": 2.62, "B2GP-PLYP-D3(BJ)": 2.54}, "agreement": "They agree on its sign, and span 0.41 eV (19% of ωB97M-V's).", "of_which_eV": {"zero-point": -0.07, "spin–orbit": -0.12}, "dissociation_energy_of_TaCl4(OEt)⁻_into_these_in_ωB97M-V_eV": 4.46}, {"dissociative attachment": "e⁻ + TaCl4(OEt) → TaCl3(OEt) + Cl⁻", "eV": {"ωB97M-V": 0.24, "PBE0-D3(BJ)": 0.38, "r²SCAN-D4": 0.45, "B2GP-PLYP-D3(BJ)": 0.5}, "agreement": "They agree on its sign, and span 0.26 eV (108% of ωB97M-V's).", "of_which_eV": {"zero-point": -0.05, "spin–orbit": -0.03}, "dissociation_energy_of_TaCl4(OEt)⁻_into_these_in_ωB97M-V_eV": 2.49}, {"ion pair": "e⁻ + TaCl4(OEt) → TaCl3(OEt)⁺ + Cl⁻ + e⁻", "eV": {"ωB97M-V": 6.66, "PBE0-D3(BJ)": 6.69, "r²SCAN-D4": 6.67, "B2GP-PLYP-D3(BJ)": 6.68}, "agreement": "They agree on its sign, and span 0.03 eV (0% of ωB97M-V's).", "of_which_eV": {"zero-point": -0.03, "spin–orbit": -0.03}}]}, {"parts": [{"species": "TaCl4", "name": "tantalum tetrachloride", "spins": {"TaCl4": "doublet", "TaCl4⁺": "singlet", "TaCl4⁻": "triplet"}, "in_ωB97M-V_eV": {"adiabatic ionisation energy": 7.26, "adiabatic electron affinity": 1.92}}, {"species": "OEt", "name": "ethoxyl radical", "spins": {"OEt": "doublet", "OEt⁺": "singlet", "OEt⁻": "singlet"}, "in_ωB97M-V_eV": {"adiabatic ionisation energy, to OEt⁺ (rearranged)": 6.28, "adiabatic electron affinity": 1.55}, "notes": ["OEt⁺ has 1 stretched or broken C–H bond (1.89 Å) and 1 new O–H contact at a bonding distance (0.98 Å).", "In the search's def2-SVP, the lowest form with the neutral's bonds is a triplet 3.9 eV higher, which may not be a minimum."]}], "thresholds": [{"bond dissociation energy at 0 K": "TaCl4(OEt) → TaCl4 + OEt", "eV": {"ωB97M-V": 3.97, "PBE0-D3(BJ)": 3.94, "r²SCAN-D4": 4.03, "B2GP-PLYP-D3(BJ)": 4.29}, "agreement": "They agree on its sign, and span 0.35 eV (9% of ωB97M-V's).", "of_which_eV": {"zero-point": -0.19, "spin–orbit": 0.0}}, {"dissociative ionisation": "e⁻ + TaCl4(OEt) → TaCl4⁺ + OEt + 2 e⁻", "eV": {"ωB97M-V": 11.23, "PBE0-D3(BJ)": 11.07, "r²SCAN-D4": 11.05, "B2GP-PLYP-D3(BJ)": 11.31}, "agreement": "They agree on its sign, and span 0.26 eV (2% of ωB97M-V's).", "of_which_eV": {"zero-point": -0.16, "spin–orbit": 0.02}, "dissociation_energy_of_TaCl4(OEt)⁺_into_these_in_ωB97M-V_eV": 1.51}, {"dissociative ionisation": "e⁻ + TaCl4(OEt) → TaCl4 + OEt⁺ (rearranged) + 2 e⁻", "eV": {"ωB97M-V": 10.25, "PBE0-D3(BJ)": 10.34, "r²SCAN-D4": 10.47, "B2GP-PLYP-D3(BJ)": 10.58}, "agreement": "They agree on its sign, and span 0.33 eV (3% of ωB97M-V's).", "of_which_eV": {"zero-point": -0.07, "spin–orbit": 0.0}, "dissociation_energy_of_TaCl4(OEt)⁺_into_these_in_ωB97M-V_eV": 0.53}, {"dissociative attachment": "e⁻ + TaCl4(OEt) → TaCl4⁻ + OEt", "eV": {"ωB97M-V": 2.05, "PBE0-D3(BJ)": 2.15, "r²SCAN-D4": 2.33, "B2GP-PLYP-D3(BJ)": 2.55}, "agreement": "They agree on its sign, and span 0.50 eV (24% of ωB97M-V's).", "of_which_eV": {"zero-point": -0.22, "spin–orbit": -0.02}, "dissociation_energy_of_TaCl4(OEt)⁻_into_these_in_ωB97M-V_eV": 4.3}, {"dissociative attachment": "e⁻ + TaCl4(OEt) → TaCl4 + OEt⁻", "eV": {"ωB97M-V": 2.43, "PBE0-D3(BJ)": 2.48, "r²SCAN-D4": 2.53, "B2GP-PLYP-D3(BJ)": 2.68}, "agreement": "They agree on its sign, and span 0.25 eV (10% of ωB97M-V's).", "of_which_eV": {"zero-point": -0.18, "spin–orbit": 0.0}, "dissociation_energy_of_TaCl4(OEt)⁻_into_these_in_ωB97M-V_eV": 4.67}, {"ion pair": "e⁻ + TaCl4(OEt) → TaCl4⁻ + OEt⁺ (rearranged) + e⁻", "eV": {"ωB97M-V": 8.33, "PBE0-D3(BJ)": 8.55, "r²SCAN-D4": 8.77, "B2GP-PLYP-D3(BJ)": 8.83}, "agreement": "They agree on its sign, and span 0.50 eV (6% of ωB97M-V's).", "of_which_eV": {"zero-point": -0.1, "spin–orbit": -0.02}}]}], "notes": ["In ωB97M-V the lowest dissociative ionisation here is e⁻ + TaCl4(OEt) → TaCl3(OEt)⁺ + Cl + 2 e⁻, at 10.25 eV. It's the lowest in the other methods too.", "In ωB97M-V the lowest dissociative attachment here is e⁻ + TaCl4(OEt) → TaCl3(OEt) + Cl⁻, at 0.24 eV. It's the lowest in the other methods too."]}, "structures": [{"species": "TaCl4(OEt)", "spin": "singlet", "in_ωB97X-D3(BJ)": {"parts": [{"part": "Ta", "count": 1, "Hirshfeld_charge_e": 0.67}, {"part": "Cl", "count": 2, "distances_Å": {"Ta–Cl": 2.294}, "Hirshfeld_charge_e": -0.14}, {"part": "Cl", "count": 1, "distances_Å": {"Ta–Cl": 2.345}, "Hirshfeld_charge_e": -0.2}, {"part": "Cl", "count": 1, "distances_Å": {"Ta–Cl": 2.325}, "Hirshfeld_charge_e": -0.19}, {"part": "OEt", "count": 1, "distances_Å": {"Ta–O": 1.82}, "Hirshfeld_charge_e": -0.01}], "angles_degrees": {"Cl–Ta–Cl": [88, 89, 90, 127, 177], "Cl–Ta–O": [89, 94, 116, 117]}, "zero_point_energy_eV": 2.077, "atoms_Å": "Ta 0.000 0.000 0.000; Cl -0.470 -1.270 -1.851; Cl -1.742 -1.107 1.113; Cl 1.405 -0.563 1.723; Cl 1.780 0.975 -1.135; C -3.065 2.048 -0.801; C -2.177 2.182 0.418; O -0.907 1.568 0.177; H -3.254 0.987 -1.027; H -4.032 2.538 -0.612; H -2.600 2.522 -1.679; H -1.974 3.234 0.669; H -2.613 1.679 1.296"}}, {"species": "TaCl4(OEt)⁺", "spin": "doublet", "⟨S²⟩_in_ωB97M-V": 0.76, "starts_relaxed": {"by the learned potential": 27, "by DFT": 3}, "in_ωB97X-D3(BJ)": {"parts": [{"part": "Ta", "count": 1, "Hirshfeld_charge_e": 0.73, "Hirshfeld_spin": 0.01}, {"part": "Cl", "count": 2, "distances_Å": {"Ta–Cl": 2.242}, "Hirshfeld_charge_e": -0.03, "Hirshfeld_spin": 0.0}, {"part": "Cl", "count": 2, "distances_Å": {"Ta–Cl": 2.424}, "Hirshfeld_charge_e": 0.08, "Hirshfeld_spin": 0.5}, {"part": "OEt", "count": 1, "distances_Å": {"Ta–O": 1.773}, "Hirshfeld_charge_e": 0.16, "Hirshfeld_spin": 0.0}], "angles_degrees": {"Cl–Ta–Cl": [63, 90, 100, 143], "Cl–Ta–O": [105, 106]}, "zero_point_energy_eV": 2.074, "atoms_Å": "Ta 0.000 0.000 0.000; Cl -0.482 -0.518 -2.128; Cl -0.950 -1.731 1.062; Cl 1.782 0.024 1.643; Cl 2.142 0.880 -0.711; C -2.952 2.381 -0.693; C -2.038 2.437 0.507; O -0.999 1.414 0.382; H -3.461 1.408 -0.764; H -3.721 3.160 -0.581; H -2.402 2.577 -1.625; H -1.492 3.387 0.596; H -2.548 2.214 1.455"}}, {"species": "TaCl4(OEt)⁻", "spin": "doublet", "⟨S²⟩_in_ωB97M-V": 0.75, "starts_relaxed": {"by the learned potential": 27, "by DFT": 3}, "in_ωB97X-D3(BJ)": {"parts": [{"part": "Ta", "count": 1, "Hirshfeld_charge_e": 0.48, "Hirshfeld_spin": 0.78}, {"part": "Cl", "count": 1, "distances_Å": {"Ta–Cl": 2.42}, "Hirshfeld_charge_e": -0.36, "Hirshfeld_spin": 0.06}, {"part": "Cl", "count": 2, "distances_Å": {"Ta–Cl": 2.363}, "Hirshfeld_charge_e": -0.29, "Hirshfeld_spin": 0.05}, {"part": "Cl", "count": 1, "distances_Å": {"Ta–Cl": 2.438}, "Hirshfeld_charge_e": -0.34, "Hirshfeld_spin": 0.06}, {"part": "OEt", "count": 1, "distances_Å": {"Ta–O": 1.87}, "Hirshfeld_charge_e": -0.2, "Hirshfeld_spin": 0.0}], "angles_degrees": {"Cl–Ta–Cl": [89, 90, 119, 178], "Cl–Ta–O": [89, 93, 119, 121]}, "zero_point_energy_eV": 2.049, "atoms_Å": "Ta 0.000 0.000 0.000; Cl -0.364 1.315 -1.998; Cl -1.410 1.457 1.214; Cl 0.400 -1.273 2.040; Cl 2.312 0.459 -0.117; C 0.772 -3.486 -0.996; C -0.611 -2.959 -0.648; O -0.668 -1.558 -0.790; H 0.800 -4.585 -0.908; H 1.045 -3.207 -2.026; H 1.518 -3.060 -0.307; H -0.866 -3.217 0.395; H -1.377 -3.396 -1.314"}}], "notes_on_the_results": {"doubts": ["ωB97M-V lies 0.31 eV outside the other functionals' range for e⁻ + TaCl4(OEt) → TaCl3(OEt)⁻ + Cl, so the main value is unsure. In smaller compounds of transition metals where it did so, CCSD(T) usually lay towards the others.", "In ωB97M-V, TaCl3(OEt)⁻ is a mixture of spins (⟨S²⟩ is 0.18, against 0.00 for a pure singlet), and no energy is corrected for that.", "The singlet of TaCl4⁻ lies too close to its triplet to be sure of its spin.", "OEt keeps 1 imaginary mode, of up to 64i cm⁻¹, which pushing the atoms that way didn't remove."]}, "run_times": ["ωB97X-D3(BJ) relaxations of a neutral species, with its vibrations, and its single points in four functionals and with spin–orbit coupling, and its ions at that structure, its Hartree–Fock orbitals and its dipole in small fields, in PySCF, 3 runs (5 to 13 atoms): 790 to 1,949 s each on 8 vCPUs (AMD EPYC).", "search over the ions' shapes, conformers and spins, with the learned potential OrbMol-v2, 4 runs (5 to 13 atoms): 27 to 68 s each on 4 vCPUs (AMD EPYC, Intel Xeon).", "ωB97X-D3(BJ) relaxations of a cation, with its vibrations, and its single points in four functionals and with spin–orbit coupling, in PySCF, 3 runs (5 to 13 atoms): 286 to 1,937 s each on 8 vCPUs (AMD EPYC, Intel Xeon).", "ωB97X-D3(BJ) relaxations of an anion, with its vibrations, and its single points in four functionals and with spin–orbit coupling, in PySCF, 3 runs (5 to 13 atoms): 1,325 to 4,965 s each on 8 vCPUs (AMD EPYC).", "ωB97X-D3(BJ) relaxations of a neutral species, with its vibrations, and its single points in four functionals and with spin–orbit coupling, and its ions at that structure, its Hartree–Fock orbitals and its dipole in small fields, in PySCF, 2 runs (1 to 8 atoms): 20 to 363 s each on 4 vCPUs (AMD EPYC).", "ωB97X-D3(BJ) relaxations of a cation, with its vibrations, and its single points in four functionals and with spin–orbit coupling, in PySCF, 2 runs (1 to 8 atoms): 14 to 271 s each on 4 vCPUs (AMD EPYC).", "ωB97X-D3(BJ) relaxations of an anion, with its vibrations, and its single points in four functionals and with spin–orbit coupling, in PySCF, 2 runs (1 to 8 atoms): 13 to 289 s each on 4 vCPUs (AMD EPYC)."]}